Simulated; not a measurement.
{"formula": "TiVO3", "space_group": "R3c", "property": "phonon spectrum", "method": {"name": "harmonic phonons by finite displacements in r²SCAN+U", "program": "The DFT code for the forces and phonopy 4.13 for the interpolation, with our own scripts for the force constants and sums", "known_error": "In our tests of r²SCAN on magnetic insulators, mostly with a U, the highest optical frequency at Γ, without any longitudinal shift, was typically 1% from the measured one and at worst 35% (17 crystals), and the entropy, which lacks the spins' part, up to 22% too low (4)."}, "notes": ["The force constants are from frozen waves at 4 distinct wavevectors, on a superlattice that is at least 10 Å across.", "The LO–TO splitting is from Born charges and ε∞ found by perturbation theory with PBEsol+U, on the crystal as relaxed in PBEsol+U, with a U of 2.4 eV on V, so the longitudinal modes and the highest frequency are less sure than the rest.", "The sums over the modes are given whether or not the crystal survives to each temperature, and leave out anharmonicity, thermal expansion and the spins' part.", "An instability between the calculated wavevectors could be missed, as could a weak one to a uniform strain.", "The Debye temperature is that of a Debye spectrum with the same mean frequency, and can lie far from the usual one, which rests on the sound waves.", "The dispersion's lines are in the reciprocal axes of the conventional cell, and run from Γ up to the wave that doubles the primitive cell. A point with * is interpolated, which is least sure for the lowest branches, and can make a real mode imaginary. At ζ = 0 the longitudinal modes have their shift for that direction.", "Wavevectors q are in the reciprocal axes of the conventional cell.", "The remaining notes are on the crystal's structure and ground state.", "In our tests on oxides, the gap in r²SCAN with a U missed measured ones by 0.5 eV on average, and was about as often too wide as too narrow.", "r²SCAN+U can choose the wrong magnetic order, or give one to a crystal that really has none."], "caution": "The crystal's structure or ground state is in some doubt; see the notes after the results.", "values": {"has_imaginary_modes": false, "highest_frequency_cm-1": 648, "optical_frequencies_at_gamma_cm-1": [214, 214, 222, 234, 266, 266, 284, 284, 312, 321, 321, 382, 386, 386, 388, 437, 437, 457, 457, 484, 493, 513, 555, 555, 582, 582, 644], "frequencies_at_zone_boundary_cm-1": {"q = (0, 1/2, 1)": [132, 151, 162, 181, 191, 194, 206, 228, 254, 277, 288, 327, 334, 349, 366, 377, 393, 416, 434, 453, 473, 480, 488, 496, 518, 532, 563, 593, 625, 648], "q = (0, 0, 3/2)": [155, 155, 155, 155, 224, 224, 272, 272, 281, 281, 281, 281, 349, 349, 349, 349, 374, 374, 457, 457, 457, 457, 512, 512, 563, 563, 563, 563, 631, 631], "q = (1/2, 0, 1/2)": [158, 158, 168, 168, 210, 210, 273, 273, 283, 283, 294, 294, 312, 312, 351, 351, 398, 398, 448, 448, 471, 471, 502, 502, 548, 548, 584, 584, 618, 618]}, "dispersion_cm-1": {"(ζ, 0, 0)": {"ζ = 0": [0, 0, 0, 214, 222, 234, 256, 266, 276, 284, 285, 312, 321, 326, 382, 386, 388, 391, 437, 456, 457, 484, 493, 509, 513, 555, 569, 582, 635, 644], "ζ = 3/4*": [125, 128, 188, 197, 211, 214, 220, 251, 271, 277, 302, 314, 318, 337, 358, 362, 390, 400, 447, 456, 463, 465, 494, 512, 538, 565, 566, 576, 625, 636], "ζ = 3/2": [132, 151, 162, 181, 191, 194, 206, 228, 254, 277, 288, 327, 334, 349, 366, 377, 393, 416, 434, 453, 473, 480, 488, 496, 518, 532, 563, 593, 625, 648]}, "(ζ, ζ, 0)": {"ζ = 0": [0, 0, 0, 214, 222, 234, 256, 266, 276, 284, 285, 312, 321, 326, 382, 386, 388, 391, 437, 456, 457, 484, 493, 509, 513, 555, 569, 582, 635, 644], "ζ = 1/3*": [150, 166, 171, 177, 185, 198, 212, 243, 276, 294, 301, 309, 318, 334, 360, 380, 392, 404, 442, 446, 470, 473, 495, 501, 531, 532, 578, 593, 620, 632], "ζ = 1/2": [132, 151, 162, 181, 191, 194, 206, 228, 254, 277, 288, 327, 334, 349, 366, 377, 393, 416, 434, 453, 473, 480, 488, 496, 518, 532, 563, 593, 625, 648]}, "(0, 0, ζ)": {"ζ = 0": [0, 0, 0, 214, 214, 234, 252, 266, 266, 284, 284, 321, 321, 350, 382, 386, 386, 388, 437, 437, 457, 457, 489, 513, 555, 555, 582, 582, 614, 644], "ζ = 3/4*": [81, 81, 143, 206, 206, 230, 247, 260, 260, 303, 303, 314, 314, 345, 359, 378, 378, 386, 443, 443, 461, 461, 496, 518, 556, 556, 576, 576, 619, 642], "ζ = 3/2": [155, 155, 155, 155, 224, 224, 272, 272, 281, 281, 281, 281, 349, 349, 349, 349, 374, 374, 457, 457, 457, 457, 512, 512, 563, 563, 563, 563, 631, 631]}}, "density_of_states": {"bin_width_cm-1": 40, "percent_of_modes": [0, 0, 2, 5, 8, 9, 7, 9, 9, 9, 4, 11, 7, 6, 7, 6, 1]}, "mean_frequency_cm-1": 372, "mean_frequency_by_element_cm-1": {"Ti": 289, "V": 268, "O": 435}, "debye_temperature_of_the_mean_frequency_K": 715, "widest_gap_cm-1": 19, "branch_groups": [{"branches": 18, "range_cm-1": [0, 416], "kinetic_energy_percent": {"O": 41, "V": 30, "Ti": 29}}, {"branches": 10, "range_cm-1": [432, 595], "kinetic_energy_percent": {"O": 89}}, {"branches": 2, "range_cm-1": [614, 648], "kinetic_energy_percent": {"O": 86, "Ti": 12}}], "zero_point_energy_meV_per_atom": 69.3, "vibrational_free_energy_meV_per_atom": {"50 K": 69, "100 K": 69, "200 K": 62, "298 K": 49, "600 K": -26, "1000 K": -182}, "vibrational_entropy_J_per_K_mol_atoms": {"50 K": 0.4, "100 K": 2.5, "200 K": 9.4, "298 K": 16.1, "600 K": 31.1, "1000 K": 43.2}, "isochoric_heat_capacity_J_per_K_mol_atoms": {"50 K": 1.2, "100 K": 5.8, "200 K": 14.4, "298 K": 18.9, "600 K": 23.1, "1000 K": 24.3}, "isochoric_specific_heat_at_298_K_J_per_g_K": 0.643, "mean_on_site_force_constant_N_per_m": {"Ti": 284, "V": 250, "O": 195}, "rms_displacement_along_one_axis_at_298_K_Å": {"Ti": 0.062, "V": 0.061, "O": 0.071}, "rms_displacement_along_one_axis_at_0_K_Å": {"Ti": 0.039, "V": 0.038, "O": 0.053}, "rms_displacement_by_axis_at_298_K_Å": {"Ti": {"c": 0.061, "perpendicular to c": 0.062}, "V": {"c": 0.061, "perpendicular to c": 0.061}, "O": {"c": 0.072, "perpendicular to c": 0.07}}}, "structure": {"cell": {"a": 5.079, "c": 13.973}, "sites": [["Ti", "6a", 0, 0, 0], ["V", "6a", 0, 0, 0.2003], ["O", "18b", 0.0122, 0.3689, 0.2685]], "relaxed_in": "r²SCAN+U (U = 1.4 eV on Ti and 1 eV on V)", "starting_structure": "a calculated one from the Materials Project"}, "ground_state": {"method": "r²SCAN+U", "program": "dft", "energy_above_hull_meV_per_atom": 16, "magnetic_order": "antiferromagnetic"}, "notes_on_the_results": {"notes": ["The optical frequencies at Γ are without the shift of the longitudinal modes, which takes none above the highest.", "The zone's boundary is listed only where a wave doubles the cell. The softest mode there has 49% of its kinetic energy on Ti, 28% on V and 23% on O. Ti moves furthest.", "The forces are those of its calculated antiferromagnetic order at 0 K.", "The remaining notes are on the crystal's structure and ground state.", "The crystal lies 16 meV per atom above another structure of this formula, one from the Materials Project in space group R-3."]}, "run_times": {"this_property": ["r²SCAN+U single point, 46 runs (spin-polarised): from 18 s (10 atoms, 8×8×8 k-mesh) to 3.5 min (20 atoms, 256 k-points) on 16 vCPUs (AMD EPYC), summing to 48 min.", "PBEsol+U single point, 6 runs (10 atoms, spin-polarised): from 7 s (4×4×4 k-mesh, light settings) to 33 s (8×8×8 k-mesh) on 4 vCPUs (AMD EPYC), summing to 88 s.", "PBEsol+U search for the lowest filling of the orbitals, 2 runs (10 atoms, 3×3×3 k-mesh, spin-polarised, light settings): 3 to 5 s each on 4 vCPUs (AMD EPYC).", "PBEsol+U relaxation (10 atoms, 6×6×6 k-mesh, spin-polarised, 6 steps): 11 s on 16 vCPUs (AMD EPYC).", "PBEsol+U single point with band energies (10 atoms, 432 k-points, bands at 248 k-points, spin-polarised): 24 s on 16 vCPUs (AMD EPYC).", "PBEsol+U single point with band energies, 2 runs (10 atoms, 432 k-points, spin-polarised): 25 s (bands at 70 k-points) and 26 s (bands at 37 k-points) on 4 vCPUs (AMD EPYC).", "PBEsol+U DFPT permittivity and Born charges with their ground state (10 atoms, 6×6×6 k-mesh, 6×6×6 k-mesh for the field's response in a reduced basis, 800-point k-mesh for the sum of the electric susceptibility, spin-polarised): 2.8 min on 16 vCPUs (AMD EPYC).", "phonopy, phonon spectrum and thermal properties from given force constants (10 atoms): 3 s on 4 vCPUs (AMD EPYC).", "phonopy, phonon density of states from given force constants (10 atoms): 2 s on 4 vCPUs (AMD EPYC).", "phonopy, phonon dispersion from given force constants (10 atoms): 2 s on 4 vCPUs (AMD EPYC).", "Together these used 14 vCPU-hours."]}}